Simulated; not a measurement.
{"formula": "MgZr2Co3", "space_group": "P4/mmm", "property": "relaxed structure and formation energy", "method": {"name": "r²SCAN", "program": "dft", "known_error": "On magnetic metals in our tests, it missed measured formation enthalpies by 0.08 eV per atom and volumes by 2% on average. Its competing phases and elements may have used any of our builds. Put on one zero, their energies agreed within 0.13 meV per atom in nine of ten, but about one magnetic run in fifty ended in another state."}, "notes": ["A learned potential took the relaxation's first steps, and DFT finished it. No distortion of lower symmetry was looked for, except any that an order of spins or orbitals brings, so the crystal may be unstable against one.", "The hull is built from a list of measured and predicted phases of these elements, in the same method. Most of those were relaxed by a learned potential and then loosely by DFT, which in a few left the potential's cell as it was.", "In our tests the cohesive energies of 22 transition metals missed by 0.4 eV per atom on average, and a compound carries its elements' errors in proportion.", "The states at the Fermi level are averaged over about 0.1 eV.", "A label such as Co1 counts that element's sites, in the structure's order.", "The formation energy is relative to hcp Mg, ω-Zr (lower in r²SCAN than its usual form) and ferromagnetic fcc Co (lower in r²SCAN than its usual form).", "Our list of phases has no other structure of this formula, so none was compared.", "r²SCAN puts the magnetic metals Cr, Fe and Co too low in energy beside many of their compounds, so one that has been made can seem unstable, most of all where that element is among its competing phases. In our tests, the formation energies of CoSb, Co₂P, Zr₂Co, HfCo₂, FeGe, FeSi and Cr₃Si lay about 0.1 to 0.2 eV per atom above measured ones, but those of Pt's alloys with Cr or Fe (CrPt₃, FePt, FePt₃ and Fe₃Pt) lay about as far below.", "r²SCAN can give a metal moments that are too large, or that the real one lacks, and can choose the wrong order."], "structure": {"cell": {"a": 3.187, "c": 9.389}, "sites": [["Mg", "1a", 0, 0, 0], ["Zr", "2g", 0, 0, 0.3251], ["Co", "1d", 0.5, 0.5, 0.5], ["Co", "2h", 0.5, 0.5, 0.1711]], "relaxed_in": "r²SCAN", "before_relaxation": {"source": "a calculated one from the Alexandria database", "space_group": "P4/mmm", "cell": {"a": 3.161, "c": 9.4}, "sites": [["Mg", "1a", 0, 0, 0], ["Zr", "2g", 0, 0, 0.3248], ["Co", "1d", 0.5, 0.5, 0.5], ["Co", "2h", 0.5, 0.5, 0.1727]]}}, "values": {"formation_energy_eV_per_atom": -0.173, "energy_above_hull_meV_per_atom": 57, "cohesive_energy_eV_per_atom": 4.72, "band_gap_eV": 0.0, "states_at_fermi_level_per_eV_per_atom": 0.38, "unenhanced_sommerfeld_coefficient_mJ_per_K2_per_mol_of_atoms": 0.9, "density_g_per_cm3": 6.68, "volume_Å3_per_atom": 15.9, "magnetic_order": "antiferromagnetic", "kind_of_order_is_decided_in_this_method": true, "net_moment_μB_per_formula_unit": 0.0, "dimensions_of_bonding": 3, "is_polar": false, "nearest_neighbours_Å": {"Zr–Co": 2.68, "Mg–Co": 2.77}, "neighbours": {"Mg": "8 Co at 2.77 Å, 2 Zr at 3.05 Å and 4 Mg at 3.19 Å", "Zr": "8 Co (4 at 2.68 and 4 at 2.79 Å), 1 Mg at 3.05 Å and 5 Zr (4 at 3.19 and 1 at 3.29 Å)", "Co1": "8 Zr at 2.79 Å and 6 Co (2 at 3.09 and 4 at 3.19 Å)", "Co2": "4 Zr at 2.68 Å, 4 Mg at 2.77 Å and 6 Co (1 at 3.09, 4 at 3.19 and 1 at 3.21 Å)"}, "lowest_mixture_of_other_formulas": [{"formula": "ZrCo", "space_group": "Pm-3m", "share_of_atoms": 0.549, "formation_energy_eV_per_atom": -0.318, "structure_is_from": "the Materials Project"}, {"formula": "Zr6Co23", "space_group": "Fm-3m", "share_of_atoms": 0.284, "formation_energy_eV_per_atom": -0.195, "structure_is_from": "the Materials Project"}, {"formula": "Mg", "share_of_atoms": 0.167}], "energy_above_that_mixture_meV_per_atom": 57}, "run_times": {"relaxation_and_ground_state": ["The learned potential PET-OMat, first guess at the structure, which DFT may not use (6 atoms): 7 s on 4 vCPUs (AMD EPYC).", "r²SCAN single point, 17 runs: from 8 s (6 atoms, 100 k-points, spin-polarised) to 43 s (6 atoms, 968 k-points, spin-polarised) on 4 vCPUs (AMD EPYC), summing to 5.6 min.", "r²SCAN single point, 5 runs (12 atoms, spin-polarised): from 10 s (484 k-points) to 13 s (400 k-points, light settings) on 16 vCPUs (AMD EPYC), summing to 59 s.", "r²SCAN relaxation, 5 runs (spin-polarised): from 12 s (6 atoms, 392 k-points, 6 steps) to 24 s (12 atoms, 216 k-points, 6 steps) on 16 vCPUs (AMD EPYC), summing to 78 s.", "r²SCAN single point with band energies (12 atoms, 484 k-points, bands at 151 k-points, spin-polarised): 19 s on 16 vCPUs (AMD EPYC).", "Together these used 64 vCPU-minutes."]}}